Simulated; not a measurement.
{"formula": "Ba2ZrO4", "space_group": "I4/mmm", "property": "point defect", "of": {"defect": "Zr on Ba's site"}, "method": {"name": "HSE06 supercell at one k-point, with the atoms held where r²SCAN left them after a search in PBEsol, and corrected for its size", "program": "VASP 6.6.1, with our DFT code for the band gap and the permittivities, and pydefect 0.10.1 for the correction", "known_error": "This sort of defect wasn't checked systematically, but donors' levels deeper than 0.1 eV were 0.3 eV from measured ones on average, and anion vacancies' 0.5 eV."}, "notes": ["Charges from +2 to 0 were calculated, in a supercell of 63 atoms whose images lie 11.2 Å apart. There, at one mean-value k-point, away from Γ, VASP relaxed ten defect structures with PBEsol, and then, with r²SCAN, the best at each charge that the defect held. A relaxation stops, often at its first step in the second functional, once it is predicted to gain under 4 meV more in the first or 8 meV in the second, and that gain is counted. One that runs out of steps may have up to 50 meV left. The size correction (after Kumagai and Oba) uses a static permittivity of 20 to 44 by axis.", "The remaining notes are on the crystal's structure and ground state.", "The gap in r²SCAN is typically 20 to 30% too narrow, by our tests."], "caution": "Some of these results are doubtful; see the notes after them.", "structure": {"cell": {"a": 4.196, "c": 13.474}, "sites": [["Ba", "4e", 0, 0, 0.3527], ["Zr", "2a", 0, 0, 0], ["O", "4c", 0, 0.5, 0], ["O", "4e", 0, 0, 0.1572]], "relaxed_in": "r²SCAN", "starting_structure": "a calculated one from the Materials Project"}, "values": {"host_band_gap_eV": 4.6, "stable_charges": [2, 1, 0], "further_charges_may_be_stable": true, "transition_levels": [{"charges": "+2/+1", "above_valence_band_eV": 4.21, "below_conduction_band_eV": 0.39}, {"charges": "+1/0", "above_valence_band_eV": 4.46, "below_conduction_band_eV": 0.14}]}, "ground_state": {"method": "r²SCAN", "program": "our DFT code", "energy_above_hull_meV_per_atom": 0, "magnetic_order": "none"}, "notes_on_the_results": {"notes": ["VASP then ran HSE06 on four of the defect's structures and on the perfect cell, with the atoms held. Those are the states that were stable in r²SCAN or might become so, and the hybrid hasn't tested any other charge. The valence-band top is the perfect cell's highest level, moved by r²SCAN's step from its k-point to the true top, and the gap of 4.6 eV is HSE06's by our DFT code.", "As the Fermi level rises through the gap, the defect's charge goes from +2 to +1, then 0. (+2/+1) lies 4.21 eV above the valence-band top and 0.39 eV below the conduction-band bottom. (+1/0) lies 4.46 eV above the valence-band top and 0.14 eV below the conduction-band bottom. No negative state was found to be stable in the gap.", "Counting from the valence-band top, the study from r²SCAN's energies, in the same gap, has (+2/+1) at 4.26 eV; (+1/0) at 4.48 eV.", "At a charge of +2, it has 5 O at 1.98 to 2.18 Å, where Ba had 9 O at 2.63 to 2.97 Å, and lies 0.3 Å off the site, and 4 O atoms have moved 0.8 Å towards the defect's site. At a charge of +1, with one unpaired electron and 79% of the atoms' spin on one Zr, it has 4 O at 2.02 to 2.31 Å, where Ba had 9 O at 2.63 to 2.97 Å, and lies 0.9 Å off the site. At a charge of 0, it has 4 O at 2.06 to 2.34 Å, where Ba had 9 O at 2.63 to 2.97 Å, and lies 1.0 Å off the site.", "Where Zr has a partly filled d or f shell, its levels are less sure, since its structures and spins are r²SCAN's, and a hybrid too can misplace such a shell. No run was made at a negative charge, since the search stops where PBEsol shows no level of the defect's own for more electrons, so such a state isn't ruled out.", "Places off the site weren't searched at a charge of +2, and so small an ion may lie lower at one. Only the nearest neighbours are listed, so longer bonds may be left out.", "HSE06 often makes so wide a gap too narrow, by a few tenths of an eV or, in the widest, by over 2 eV, so levels may lie further from one edge or both than is given, and one just inside the true gap may be missed."]}, "run_times": {"this_property": ["Our DFT code, r²SCAN single point (7 atoms, 72 k-points): 6 s on 4 vCPUs (AMD EPYC).", "Our DFT code, HSE06 single point with band energies (7 atoms, 75 k-points, bands at 3 k-points): 19 s on 16 vCPUs (AMD EPYC).", "Our DFT code, r²SCAN single point with band energies (7 atoms, 147 k-points, bands at 4 k-points): 6 s on 4 vCPUs (AMD EPYC).", "Our DFT code, r²SCAN DFPT Γ-point phonons, permittivity and Born charges with their ground state (7 atoms, 72 k-points, 72-point k-mesh for the density and further k-points of its own for the field's response): 48 s on 4 vCPUs (Intel Xeon Platinum 8259CL).", "pydefect, finite-size charge corrections, 15 runs: 2 to 4 s each on 4 vCPUs (AMD EPYC), summing to 39 s.", "Its runs, timed or not, include those on the perfect crystal, and the semilocal search for the defect's structures."]}}